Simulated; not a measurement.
{"formula": "Sr2ZnPtO6", "space_group": "P2_1/c", "property": "magnetic moments under pressure", "method": {"name": "r²SCAN, from cells of slightly less and more volume with the shape and atoms relaxed, at 0 K", "program": "dft", "known_error": "In our tests of r²SCAN on three strongly magnetic metals, the net moment's fall with pressure was within 12% of the measured one in two of them, but three times too small in YFe₂, and in 29 crystals whose d ln m/d ln V was 1 or more, another meta-GGA found no magnetic order in half, and typically differed by a factor of two in the rest."}, "notes": ["The values leave out spin–orbit coupling.", "The remaining notes are on the crystal's structure and ground state.", "Without a U, r²SCAN can turn an insulating oxide or halide with moments into a metal.", "The magnetic orders were compared without spin–orbit coupling, which is strong on Pt, and can change which is lowest.", "r²SCAN can give a metal moments that are too large, or that the real one lacks, and can choose the wrong order."], "caution": "Some of these results are doubtful; see the notes after them.", "values": {"log_moment_slope_with_log_volume": 0.05, "hydrostatic_bulk_modulus_GPa": 144}, "structure": {"cell": {"a": 5.627, "b": 5.583, "c": 9.7, "beta": 125.39}, "sites": [["Sr", "4e", 0.2529, 0.0233, 0.7496], ["Zn", "2a", 0, 0, 0], ["Pt", "2d", 0.5, 0, 0.5], ["O", "4e", 0.1989, 0.0047, 0.2564], ["O", "4e", 0.2597, 0.716, 0.0303], ["O", "4e", 0.3154, 0.2272, 0.0295]], "relaxed_in": "r²SCAN", "starting_structure": "a calculated one from the Alexandria database"}, "ground_state": {"method": "r²SCAN", "program": "dft", "energy_above_hull_meV_per_atom": 32, "magnetic_order": "ferromagnetic"}, "notes_on_the_results": {"notes": ["With 2% less and more volume (steps of 0.02 in ln V), and the shape and atoms relaxed, in the same magnetic order, the pressure changes by +3.01 and −2.73 GPa, which is a bulk modulus of 144 GPa. Each 1% of volume changes a by 0.28%, b by 0.40% and c by 0.30%, and the angles too.", "The integral of the spin density's size, which is 0.21 μB per atom, changes by −0.09% when squeezed and by +0.09% when stretched, so d ln m/d ln V is 0.05. The net moment doesn't change.", "Its elastic constants didn't settle whether the structure is mechanically stable, and these results are for it with its symmetry kept.", "The remaining notes are on the crystal's structure and ground state.", "Spin–orbit coupling takes the ground state's density of states at the Fermi level from 0.38 to 0.25 per eV per atom.", "By the formula's charges, its Pt has four 5d electrons, and in an octahedron spin–orbit coupling usually leaves such an ion with no moment (J = 0). So the real crystal may well have no moments on Pt, and no order of them. In our tests K₂OsBr₆ and Ba₂YIrO₆ kept their moments even with the coupling, though both are really non-magnetic (Warzanowski et al., doi:10.1103/PhysRevB.108.125120, 2023; and Hammerath et al., arXiv:1707.06027, 2017)."]}, "run_times": {"this_property": ["r²SCAN relaxation in a fixed cell, 9 runs (20 atoms, 350 k-points, spin-polarised): from 30 s (2 steps) to 2.5 min (4 steps) on 16 vCPUs, summing to 12 min."]}}